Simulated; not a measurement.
{"formula": "TlPu2I6", "space_group": "P-31m", "property": "relaxed structure and formation energy", "method": {"name": "r²SCAN+U (U = 1 eV on Pu)", "program": "dft", "known_error": "On 18 oxides and halides of Np and Pu in our tests, each left out of the fit of its elements' energies, it missed measured formation enthalpies by 0.04 eV per atom on average, but, partly against estimated enthalpies, it put some halides 0.05 to 0.27 too low."}, "notes": ["A learned potential took the relaxation's first steps, and DFT finished it. No distortion of lower symmetry was looked for, except any that an order of spins or orbitals brings, so the crystal may be unstable against one.", "The values with spin–orbit coupling rest on a further run, with no atom moved and the spins started along c. All the others leave it out.", "The hull is built from a list of measured and predicted phases of these elements, in the same method. Most of those were relaxed by a learned potential and then loosely by DFT, which in a few left the potential's cell as it was.", "The energies of the metals with a U, and of O₂, F₂ and Cl₂, each have a shift that is fitted to measured formation enthalpies.", "The density takes Pu's mass number as 244.", "The formation energy is relative to hcp Tl, Pu's fitted energy and solid I₂.", "Our list of phases has no other structure of this formula, so none was compared.", "The moments on plutonium are the spins alone, without the orbital moment, which opposes the spin and is usually as large or larger. The real moments on plutonium, and their order, may be quite different, or they may vanish. With five 5f electrons plutonium's real moment is about 1 μB at most, and with six it is zero, so a larger spin here doesn't mean a larger real moment.", "Plutonium has no stable isotope, so this crystal is radioactive.", "The formation energy isn't corrected for spin–orbit coupling.", "In our tests on NpO₂ and PuO₂, the gap in r²SCAN+U was 0.9 to 1.4 eV too narrow (against the measured gaps in McCleskey et al., J. Appl. Phys. 113, 013515, 2013).", "r²SCAN+U can choose the wrong magnetic order, or give one to a crystal that really has none."], "caution": "Some of these results are doubtful; see the notes after them.", "structure": {"cell": {"a": 8.099, "c": 7.595}, "sites": [["Tl", "1a", 0, 0, 0], ["Pu", "2d", "1/3", "2/3", 0.5], ["I", "6k", 0.3618, 0, 0.2571]], "relaxed_in": "r²SCAN+U (U = 1 eV on Pu)", "before_relaxation": {"source": "a calculated one from the Alexandria database", "space_group": "P-31m", "cell": {"a": 8.027, "c": 7.703}, "sites": [["Tl", "1a", 0, 0, 0], ["Pu", "2d", "1/3", "2/3", 0.5], ["I", "6k", 0.3646, 0, 0.2612]]}}, "values": {"formation_energy_eV_per_atom": -1.352, "energy_above_hull_meV_per_atom": 0, "band_gap_eV": 0.2, "gap_is_direct": true, "least_direct_gap_eV": 0.2, "density_g_per_cm3": 5.6, "volume_Å3_per_atom": 47.93, "magnetic_order": "ferromagnetic", "kind_of_order_is_decided_in_this_method": false, "net_moment_μB_per_formula_unit": 11.0, "band_gap_with_spin_orbit_eV": 0.19, "dimensions_of_bonding": 3, "is_polar": false, "nearest_neighbours_Å": {"Pu–I": 3.18, "Tl–I": 3.52}, "neighbours": {"Tl": "6 I at 3.52 Å [TlI₆ octahedron]", "Pu": "6 I at 3.18 Å [PuI₆ octahedron, angles 85 to 96°]", "I": "2 Pu at 3.18 Å (95° apart) and 1 Tl at 3.52 Å"}, "lowest_mixture_of_other_formulas": [{"formula": "Pu2I5", "space_group": "P2_1/m", "share_of_atoms": 0.778, "formation_energy_eV_per_atom": -1.508, "structure_is_by_analogy": true}, {"formula": "TlI", "space_group": "Cmcm", "share_of_atoms": 0.222, "formation_energy_eV_per_atom": -0.754, "structure_is_from": "the Materials Project"}], "energy_above_that_mixture_meV_per_atom": -11}, "notes_on_the_results": {"notes": ["Through its 6 I, Tl shares corners with 12 Pu. Through its 6 I, Pu shares edges with 3 Pu, and corners with 6 Tl.", "The relaxed crystal is itself among the listed phases, one from Alexandria.", "The magnetic order is undecided, since the lowest states are too close to rank with confidence.", "An order of the f orbitals strains the crystal by up to 1.1% and shifts atoms by up to 0.03 Å, which is averaged out in the structure that is given. Before that averaging, Pu has 6 I (2 at 3.17, 2 at 3.18 and 2 at 3.20 Å).", "Occupations of the f shells' natural orbitals, out of 1 for each spin, with U = 1 eV on Pu: Pu, majority 1.00 × 4, 0.99, 0.52, 0.04 and minority 0.02 × 3, 0.01 × 3, 0.00. These 5f orbitals are found without spin–orbit coupling, which would mix them, so the real states are combinations of them.", "The electrons with a U may settle in several states, and this is the lowest that a search found in this cell. The orbitals with a U have less symmetry than the starting structure, and the atoms were free to follow. An order of f orbitals can distort a crystal far more here than it really does.", "The band gap is direct, at M. Both edges of the gap belong to the majority spin. The conduction bands are as low at L, to within 0.01 eV.", "Spin–orbit coupling changes the gap by at most a third, and on average narrows the direct gaps by under a third of the least one, so the bands are taken not to be inverted by it."]}, "run_times": {"relaxation_and_ground_state": ["The learned potential PET-OMat, first guess at the structure, which DFT may not use (9 atoms): 10 s on 4 vCPUs (Intel Xeon).", "r²SCAN+U single point, 10 runs (9 atoms, spin-polarised): from 62 s (18 k-points, light settings) to 7.0 min (3×3×3 k-mesh) on 4 vCPUs (Intel Xeon), summing to 32 min.", "r²SCAN+U single point, 15 runs (spin-polarised): from 16 s (9 atoms, 48 k-points, light settings) to 11 min (18 atoms, 24 k-points, light settings) on 16 vCPUs, summing to 30 min.", "r²SCAN+U single point (36 atoms, 12 k-points, spin-polarised, light settings): 25 min on 32 vCPUs (Intel Xeon).", "r²SCAN+U search for the lowest filling of the orbitals, 3 runs (9 atoms, spin-polarised, light settings): from 70 s (8 k-points) to 5.3 min (6 k-points) on 4 vCPUs (Intel Xeon), summing to 10 min.", "r²SCAN+U relaxation, 6 runs (spin-polarised): from 3.5 min (9 atoms, 90 k-points, 2 steps) to 11 min (18 atoms, 60 k-points, 2 steps) on 16 vCPUs (Intel Xeon), summing to 45 min.", "r²SCAN+U single point with band energies, 3 runs (9 atoms, spin-polarised): from 48 s (36 k-points, bands at 14 k-points) to 3.9 min (120 k-points, bands at 238 k-points) on 16 vCPUs (Intel Xeon), summing to 7.0 min.", "r²SCAN+U+SOC single point with band energies, 2 runs (9 atoms, 36 k-points): 10 min (bands at 14 k-points) and 36 min (with a search for the band edges over many further k-points) on 16 vCPUs (Intel Xeon).", "Together these used 50 vCPU-hours."]}}